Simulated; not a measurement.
{"formula": "CsCaBi", "space_group": "P4/nmm", "property": "electric field gradients and quadrupole couplings", "method": {"name": "r²SCAN+rVV10", "program": "dft", "known_error": "In our tests on 74 crystals, 83 quadrupole couplings of various elements lay typically 10% from the measured ones, and within 25% four times in five, though small ones can be far off."}, "notes": ["The gradients are for atoms at rest. Vzz is the tensor's principal value of largest size. A coupling is the size of eQVzz/h, for the isotope's tabulated quadrupole moment Q (Stone, IAEA, INDC(NDS)-0833, 2021, and for Bi arXiv:2503.19488). The gradients are calculated with harder PAW data than usual, which can change the gradients at elements other than Bi by about a tenth.", "Spin–orbit coupling is left out, which can move the gradients at and beside Bi. In our tests it moved some heavy elements' by next to nothing, and Bi's in Bi₂Se₃ by over half.", "The remaining notes are on the crystal's structure and ground state.", "Without spin–orbit coupling, the gap in r²SCAN+rVV10 of a compound of Pb, Bi or Po can be far wider than the real one, as it is in PbTe and Bi₂Te₃.", "With spin–orbit coupling a gap in r²SCAN+rVV10 is usually too narrow, so it needn't be nearer the real one than the gap without."], "values": {"sites": {"Cs": {"Vzz_1e21_V_per_m2": -0.39, "asymmetry": 0.0, "isotope": "133Cs", "quadrupole_coupling_size_MHz": 0.032, "highest_NQR_line_MHz": 0.007}, "Ca": {"Vzz_1e21_V_per_m2": 1.6, "asymmetry": 0.0, "isotope": "43Ca", "quadrupole_coupling_size_MHz": 1.58, "highest_NQR_line_MHz": 0.339}, "Bi": {"Vzz_1e21_V_per_m2": 8.72, "asymmetry": 0.0, "Vzz_axis": "along c", "isotope": "209Bi", "quadrupole_coupling_size_MHz": 89.0, "highest_NQR_line_MHz": 14.8}}}, "structure": {"origin_choice": 2, "cell": {"a": 5.478, "c": 8.882}, "sites": [["Cs", "2c", 0.25, 0.25, 0.3652], ["Ca", "2a", 0.75, 0.25, 0], ["Bi", "2c", 0.25, 0.25, 0.809]], "relaxed_in": "r²SCAN+rVV10", "starting_structure": "a calculated one, made by putting other elements into a structure from the Materials Project or the Crystallography Open Database and relaxing it with the learned potential PET-OMat"}, "ground_state": {"method": "r²SCAN+rVV10", "program": "dft", "energy_above_hull_meV_per_atom": 0, "magnetic_order": "none"}, "notes_on_the_results": {"notes": ["By Löwdin's projections, Bi's p orbital along the axis of Vzz holds 1.38 electrons, and the two across it 1.41 each on average. These counts move charge from anions to cations, so they compare only between sites with like neighbours, and to about 0.03 electron. In our tests an imbalance of under 0.2 electron followed the gradient poorly."]}, "run_times": {"this_property": ["r²SCAN+rVV10 single point with electric field gradients (6 atoms, 150 k-points, 800 eV cutoff): 39 s on 4 vCPUs (Intel Xeon).", "r²SCAN+rVV10 single point (6 atoms, 150 k-points): 17 s on 4 vCPUs (Intel Xeon).", "Together these used 3.7 vCPU-minutes."]}}